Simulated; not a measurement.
{"formula": "Ta5B6", "space_group": "Cmmm", "property": "core-level shift in X-ray photoemission", "of": {"line": "B 1s", "reference": "ZrB₂, in space group 191"}, "method": {"name": "r²SCAN without spin–orbit coupling, with a core electron lifted to the Fermi level on one atom in a supercell of 99 atoms, and the valence electrons relaxed (ΔSCF). Our own script subtracts the reference crystal's result", "program": "VASP 6.6.1", "known_error": "In our tests on 43 lines of metals it missed the measured shifts by 0.3 eV on average, and Pd's and Pt's in intermetallics were about 0.6 too high."}, "notes": ["The sites of B are numbered as the structure lists them, and a value without a site is the mean over its atoms.", "A positive shift is a higher binding energy than the reference's. The initial-state part is from the level's depth in the ground state, and the screening part is positive where the hole is screened less well than in the reference. Satellites, vibrations and surfaces are left out.", "The level's depth is from the crystal's own cell, and the screening part from two runs of the supercell with the same settings, with the hole and without. There the hole's atom is a species of its own, and the others may have softer PAW files.", "The reference was calculated at its measured structure."], "values": {"binding_energy_from_the_fermi_level_eV": 188.44, "binding_energy_shift_eV": 0.54, "initial_state_part_eV": 0.64, "screening_part_eV": -0.1, "binding_energy_from_the_fermi_level_by_site_eV": {"B1": 188.19, "B2": 188.47, "B3": 188.68}, "binding_energy_shift_by_site_eV": {"B1": 0.28, "B2": 0.57, "B3": 0.78}, "initial_state_part_by_site_eV": {"B1": 0.4, "B2": 0.67, "B3": 0.84}, "screening_part_by_site_eV": {"B1": -0.12, "B2": -0.1, "B3": -0.07}, "counted_from": "the Fermi level", "reference_counted_from": "the Fermi level"}, "structure": {"cell": {"a": 3.142, "b": 22.657, "c": 3.288}, "sites": [["Ta", "2a", 0, 0, 0], ["Ta", "4i", 0, 0.3857, 0], ["Ta", "4j", 0, 0.1943, 0.5], ["B", "4i", 0, 0.2733, 0], ["B", "4j", 0, 0.0825, 0.5], ["B", "4j", 0, 0.4604, 0.5]], "relaxed_in": "r²SCAN", "starting_structure": "a measured one from the Crystallography Open Database"}, "ground_state": {"method": "r²SCAN", "program": "our DFT code", "energy_above_hull_meV_per_atom": 0, "magnetic_order": "none"}, "run_times": {"this_property": ["VASP, r²SCAN ground state with its core levels, 2 runs: 29 s (3 atoms, 8,379 k-points) and 81 s (11 atoms, 960 k-points) on 16 vCPUs (AMD EPYC).", "VASP, r²SCAN ΔSCF core-level binding energy from a ground state and a core-hole run, 4 runs: from 12 min (81 atoms, 48 k-points) to 52 min (99 atoms, 24 k-points) on 16 vCPUs (AMD EPYC), summing to 2.2 h.", "Together these used 35 vCPU-hours.", "Its runs, timed or not, include those on its reference."]}}